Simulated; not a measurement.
{"material": "amorphous SiO₂/largely crystalline HfO₂ with an oxide layer of 50% In and 50% Na", "family": "dipole layers between amorphous silica and largely crystalline hafnia", "design": {"dopant": "Na", "codopant": "In", "share": 50}, "added_cations_1e14_per_cm2": {"In": 3.63, "Na": 3.63}, "method": "Learned potentials made this structure. NEP89 quenched the two films, and PET-MAD relaxed them, and then, with every mass set to 25 u, melted the middle of the stack at 5000 K, held it at 3200 K for 4.5 ps, cooled it to 1400 K in 9 ps and then to 100 K, and relaxed it. r²SCAN at 500 eV (PAW, Γ point, dipole correction) then relaxed it for up to 12 steps, towards 0.12 eV/Å. Atoms tagged 0 stayed where the potentials put them, and those tagged 2 moved as one body. The undoped stacks' and crystalline oxides' values were calculated beforehand in the DFT code, with the same PAW files. A threshold shift is the vacuum step of a blank, which is the same stack with a layer of HfO₂, less this stack's.", "check_against_measurements": "This method missed its check: for six elements, differences between mean shifts were 0.32 V off, where 0.25 was allowed and predicting no change gives 0.44. That supports a large change's direction, and not its size. The other quantities are unchecked. No measured shift was compared for In. No measured shift was compared for Na.", "limits": "There is no silicon channel, gate metal or fixed charge, and the layer was put at the interface by hand. The potentials have no explicit long-range electrostatics. PET-MAD's energies favour large dipoles more than r²SCAN's do, so it probably exaggerates differences between layers. The slab's free faces can set its gap. The melt's height is fixed by an assumed volume for each oxide, which the added thickness mostly repeats.", "note": "This is one small glass. Its step scatters from glass to glass by 0.6 to 1.2 V, depending on the layer, so only the mean of many is a prediction. A state's shares are as the DFT code divides it among the atoms, and another division would give other shares.", "zero_of_the_shifts": "The blank only adds HfO₂ to HfO₂, which should shift nothing, yet its vacuum step lies 0.26 ± 0.05 V from that of the stack with no layer, for an unknown cause. So the zero of these shifts is unsure by about that much, and those from the blank were mostly more negative than the measured ones.", "threshold_shift_of_all_cells_V": {"mean": -0.918, "standard_error": 0.085, "cells": 128, "mean_from_the_stack_with_no_layer": -0.653}, "r2SCAN": {"vacuum_step_hafnia_less_silica_eV": -2.14, "slab_gap_eV": 2.261, "highest_filled_state_shares": {"O": 0.94, "Si": 0.04, "Hf": 0.0, "In": 0.0, "Na": 0.01}, "lowest_empty_state_shares": {"O": 0.51, "Si": 0.02, "Hf": 0.1, "In": 0.35, "Na": 0.03}, "threshold_shift_V": 1.037, "largest_force_left_eV_per_angstrom": 0.101, "dopants": {"In": {"effective_coordination_number": 4.28, "oxygen_bond_angstrom": 2.117, "share_of_its_oxygens_on_Si": 0.29, "share_of_its_oxygens_on_Hf": 0.71}, "Na": {"effective_coordination_number": 3.91, "oxygen_bond_angstrom": 2.381, "share_of_its_oxygens_on_Si": 0.65, "share_of_its_oxygens_on_Hf": 0.35}}, "Si_O_Si_bridges": 44, "oxygens_on_one_Si": 9, "O_O_bonds": 0}, "structure_from_the_learned_potentials": {"cell_angstrom": [10.5, 10.5, 29.0], "elements": "O Si O Si O O Si Si O Si O Si O O O O Si O O O O Si Si O O O Si O O O O O Si O O O O Si O O O O Si O O Si Si Si O O O Si O O Si O O O O O O Si Si O O O O O Si Si Si Si O O O O O Hf O Hf O Hf O O O O Hf O O O Hf O O O Hf Hf O O O O O Hf O O O Hf O O O O O Hf Hf Hf Hf Hf Hf O O Hf O O O O Hf Hf O Hf O O Hf O Hf O O O O Hf Hf Hf O O O O O In O O O O Na Na Na In In O In Na O O", "tags": "1100011110000011101010000110011010101000100101000000110010011111111111001212111211112212122112111112212212221221121221222122121222221111221212111111111111111111", "positions_angstrom": [[5.993, 9.334, 12.714], [6.601, 2.117, 11.338], [5.775, 4.204, 5.743], [0.482, 7.724, 6.386], [7.397, 4.171, 7.753], [2.895, 3.581, 10.087], [5.504, 9.723, 11.167], [7.203, 9.637, 13.748], [6.075, 3.315, 12.309], [7.151, 4.893, 6.306], [1.87, 5.605, 8.622], [2.647, 4.184, 8.632], [4.549, 8.046, 6.644], [10.038, 4.964, 7.618], [6.858, 2.622, 9.822], [6.126, 5.535, 10.972], [6.184, 6.875, 10.069], [0.224, 9.252, 5.842], [7.704, 7.575, 9.826], [6.677, 8.81, 7.757], [5.523, 0.964, 11.552], [1.114, 0.074, 6.294], [10.056, 5.0, 5.986], [2.691, 8.866, 8.547], [0.391, 0.531, 7.663], [1.338, 4.548, 11.919], [2.707, 3.721, 11.674], [0.072, 7.45, 7.962], [1.223, 1.496, 5.513], [10.257, 5.924, 10.194], [1.668, 0.228, 10.522], [8.544, 4.627, 5.482], [2.512, 9.289, 10.166], [0.797, 4.043, 5.506], [2.652, 2.172, 12.247], [3.434, 2.932, 5.797], [6.781, 10.052, 10.103], [5.918, 7.465, 7.275], [4.088, 4.281, 7.896], [10.306, 6.548, 5.504], [3.112, 8.249, 18.719], [8.363, 1.619, 7.848], [0.286, 5.98, 8.642], [9.671, 3.511, 10.769], [2.669, 10.062, 6.348], [9.283, 4.693, 14.291], [9.507, 0.617, 8.47], [7.537, 9.067, 9.103], [5.611, 6.534, 8.567], [2.092, 7.518, 6.334], [8.942, 9.605, 8.575], [4.738, 3.371, 6.7], [8.066, 1.729, 11.933], [9.712, 1.072, 9.971], [7.131, 2.637, 8.237], [1.788, 3.089, 7.76], [9.494, 5.255, 12.74], [5.706, 2.26, 7.47], [6.842, 6.506, 6.338], [8.029, 3.664, 14.409], [3.888, 9.848, 10.866], [9.487, 1.981, 11.252], [5.537, 4.848, 12.336], [5.356, 8.038, 10.747], [3.899, 4.603, 12.312], [5.89, 5.675, 13.644], [8.689, 9.482, 13.074], [1.744, 8.15, 10.948], [1.609, 0.885, 12.007], [10.326, 4.825, 11.421], [1.808, 2.898, 6.122], [3.081, 8.616, 6.982], [9.602, 1.227, 15.059], [2.135, 9.077, 23.514], [9.27, 2.519, 19.498], [5.635, 9.075, 23.51], [7.548, 5.338, 17.694], [9.285, 9.57, 17.759], [6.594, 2.954, 19.03], [3.886, 2.678, 23.076], [0.147, 4.019, 14.864], [3.776, 10.242, 19.115], [3.805, 3.918, 17.864], [2.468, 6.224, 16.904], [3.888, 4.147, 21.685], [7.388, 4.146, 21.694], [9.286, 4.198, 18.319], [2.144, 6.634, 23.458], [5.693, 0.13, 19.758], [0.385, 4.15, 21.698], [7.385, 2.673, 23.081], [0.117, 5.457, 17.492], [7.786, 8.292, 18.367], [9.135, 6.633, 23.466], [2.045, 4.836, 18.165], [0.565, 1.396, 19.28], [2.278, 2.072, 15.649], [5.24, 6.979, 16.487], [1.991, 5.841, 19.828], [2.139, 3.826, 23.506], [7.389, 1.421, 21.494], [5.768, 4.317, 18.002], [3.894, 6.676, 21.5], [0.378, 1.424, 21.5], [1.844, 10.058, 19.948], [5.638, 5.265, 21.982], [0.383, 9.396, 21.7], [7.388, 6.674, 21.503], [5.745, 5.583, 19.628], [3.884, 9.395, 21.693], [9.133, 3.825, 23.514], [1.409, 7.893, 19.841], [0.38, 2.385, 16.042], [3.887, 7.927, 23.087], [3.5, 7.915, 16.696], [0.385, 7.929, 23.094], [9.135, 5.266, 21.99], [0.19, 0.619, 17.532], [5.637, 1.382, 23.446], [7.386, 7.926, 23.09], [3.884, 1.421, 21.494], [9.02, 5.523, 19.879], [7.388, 9.393, 21.696], [5.637, 6.631, 23.46], [7.635, 2.062, 15.55], [0.384, 2.678, 23.084], [2.813, 1.422, 18.696], [5.636, 0.009, 21.977], [0.388, 6.676, 21.508], [9.133, 9.077, 23.518], [2.134, 0.013, 21.983], [5.633, 3.824, 23.507], [7.452, 6.632, 19.353], [4.153, 10.051, 17.135], [2.053, 8.119, 15.317], [7.78, 0.53, 17.46], [2.134, 1.386, 23.451], [9.134, 0.013, 21.984], [7.514, 1.265, 19.354], [2.138, 5.266, 21.984], [9.271, 0.013, 19.762], [9.132, 1.383, 23.457], [0.818, 3.153, 18.129], [9.858, 8.862, 15.944], [1.657, 10.293, 13.222], [6.86, 6.613, 15.144], [7.054, 8.612, 14.993], [6.864, 0.607, 14.436], [0.144, 8.124, 18.48], [5.792, 2.705, 16.394], [2.762, 8.185, 12.948], [4.57, 1.557, 13.481], [9.976, 8.219, 10.87], [3.841, 1.912, 16.896], [10.338, 9.992, 14.197], [8.937, 2.989, 16.818], [0.364, 7.025, 16.136], [6.304, 9.383, 16.897], [0.149, 1.586, 12.289], [8.966, 6.078, 15.145]]}, "structure_after_r2SCAN": {"cell_angstrom": [10.5, 10.5, 29.0], "elements": "O Si O Si O O Si Si O Si O Si O O O O Si O O O O Si Si O O O Si O O O O O Si O O O O Si O O O O Si O O Si Si Si O O O Si O O Si O O O O O O Si Si O O O O O Si Si Si Si O O O O O Hf O Hf O Hf O O O O Hf O O O Hf O O O Hf Hf O O O O O Hf O O O Hf O O O O O Hf Hf Hf Hf Hf Hf O O Hf O O O O Hf Hf O Hf O O Hf O Hf O O O O Hf Hf Hf O O O O O In O O O O Na Na Na In In O In Na O O", "tags": "1100011110000011101010000110011010101000100101000000110010011111111111001212111211112212122112111112212212221221121221222122121222221111221212111111111111111111", "positions_angstrom": [[6.148, 9.363, 12.715], [6.635, 2.125, 11.351], [5.775, 4.204, 5.743], [0.482, 7.724, 6.386], [7.397, 4.171, 7.753], [2.958, 3.612, 10.082], [5.559, 9.718, 11.189], [7.438, 9.676, 13.65], [6.111, 3.318, 12.328], [7.151, 4.893, 6.306], [1.87, 5.605, 8.622], [2.647, 4.184, 8.632], [4.549, 8.046, 6.644], [10.038, 4.964, 7.618], [6.866, 2.618, 9.826], [6.218, 5.522, 10.958], [6.215, 6.865, 10.064], [0.224, 9.252, 5.842], [7.721, 7.578, 9.811], [6.677, 8.81, 7.757], [5.564, 0.962, 11.584], [1.114, 0.074, 6.294], [10.056, 5.0, 5.986], [2.691, 8.866, 8.547], [0.391, 0.531, 7.663], [1.43, 4.658, 11.87], [2.796, 3.828, 11.657], [0.072, 7.45, 7.962], [1.223, 1.496, 5.513], [10.256, 5.958, 10.18], [1.818, 0.373, 10.422], [8.544, 4.627, 5.482], [2.534, 9.358, 10.139], [0.797, 4.043, 5.506], [2.719, 2.29, 12.232], [3.434, 2.932, 5.797], [6.786, 10.058, 10.094], [5.918, 7.465, 7.275], [4.088, 4.281, 7.896], [10.306, 6.548, 5.504], [3.644, 8.408, 18.617], [8.363, 1.619, 7.848], [0.286, 5.98, 8.642], [9.787, 3.514, 10.76], [2.669, 10.062, 6.348], [9.563, 4.756, 14.244], [9.507, 0.617, 8.47], [7.537, 9.067, 9.103], [5.611, 6.534, 8.567], [2.092, 7.518, 6.334], [8.942, 9.605, 8.575], [4.738, 3.371, 6.7], [8.125, 1.776, 11.923], [9.741, 1.053, 9.972], [7.131, 2.637, 8.237], [1.788, 3.089, 7.76], [9.604, 5.326, 12.693], [5.706, 2.26, 7.47], [6.842, 6.506, 6.338], [8.306, 3.736, 14.381], [3.936, 9.801, 10.895], [9.55, 1.989, 11.233], [5.636, 4.87, 12.337], [5.416, 8.01, 10.816], [3.987, 4.706, 12.299], [6.043, 5.69, 13.64], [8.885, 9.551, 12.877], [1.689, 8.292, 10.945], [1.742, 0.98, 11.922], [10.406, 4.862, 11.381], [1.808, 2.898, 6.122], [3.081, 8.616, 6.982], [9.946, 1.283, 14.955], [2.66, 9.218, 23.366], [9.768, 2.633, 19.356], [6.16, 9.215, 23.362], [7.96, 5.419, 17.576], [9.763, 9.677, 17.615], [7.058, 3.058, 18.967], [4.411, 2.818, 22.928], [0.459, 4.062, 14.708], [4.279, 10.395, 18.983], [4.234, 4.089, 17.677], [2.868, 6.46, 16.881], [4.413, 4.288, 21.537], [7.912, 4.286, 21.546], [9.737, 4.293, 18.152], [2.669, 6.774, 23.311], [6.208, 0.246, 19.624], [0.91, 4.29, 21.55], [7.909, 2.813, 22.933], [0.559, 5.548, 17.293], [8.292, 8.391, 18.255], [9.659, 6.774, 23.318], [2.48, 4.978, 18.018], [1.069, 1.517, 19.124], [2.7, 2.159, 15.48], [5.64, 7.126, 16.402], [2.491, 5.958, 19.688], [2.664, 3.966, 23.358], [7.914, 1.561, 21.347], [6.208, 4.404, 17.94], [4.418, 6.816, 21.352], [0.902, 1.564, 21.352], [2.349, 10.199, 19.804], [6.163, 5.405, 21.834], [0.908, 9.536, 21.552], [7.913, 6.814, 21.356], [6.229, 5.684, 19.553], [4.408, 9.536, 21.546], [9.658, 3.965, 23.366], [1.933, 8.027, 19.693], [0.776, 2.438, 15.879], [4.411, 8.067, 22.939], [3.942, 8.101, 16.551], [0.91, 8.069, 22.946], [9.66, 5.406, 21.842], [0.663, 0.73, 17.386], [6.161, 1.522, 23.298], [7.91, 8.066, 22.942], [4.409, 1.561, 21.346], [9.522, 5.64, 19.721], [7.912, 9.533, 21.548], [6.161, 6.772, 23.312], [7.996, 2.09, 15.479], [0.908, 2.818, 22.936], [3.28, 1.576, 18.574], [6.161, 0.15, 21.829], [0.912, 6.816, 21.36], [9.658, 9.217, 23.37], [2.658, 0.153, 21.835], [6.157, 3.964, 23.359], [7.937, 6.726, 19.214], [4.609, 10.208, 17.0], [2.504, 8.213, 15.153], [8.242, 0.616, 17.336], [2.658, 1.526, 23.303], [9.658, 0.153, 21.836], [8.02, 1.384, 19.219], [2.663, 5.406, 21.836], [9.78, 0.128, 19.623], [9.656, 1.523, 23.309], [1.273, 3.27, 17.957], [10.261, 8.95, 15.792], [1.9, 10.401, 13.134], [7.188, 6.637, 15.018], [7.433, 8.624, 14.871], [7.179, 0.623, 14.404], [0.676, 8.263, 18.325], [6.222, 2.79, 16.374], [2.996, 8.246, 12.796], [4.484, 1.504, 13.483], [9.941, 8.265, 10.849], [4.248, 2.075, 16.758], [10.539, 10.058, 13.988], [9.354, 3.046, 16.704], [0.817, 7.15, 15.99], [6.771, 9.454, 16.785], [0.233, 1.565, 12.244], [9.299, 6.139, 15.1]]}, "run_times": ["melt and quench of 2 cells with the learned potential PET-MAD, 64 runs (160 atoms): 1,886 to 6,805 s each on 4 vCPUs (AMD EPYC, Intel Xeon).", "r²SCAN relaxation, 128 runs (160 atoms): 115 to 591 s each on 16 vCPUs (AMD EPYC, Intel Xeon).", "HSE06 single point, 4 runs (160 atoms): 429 to 851 s each on 16 vCPUs (AMD EPYC, Intel Xeon)."]}